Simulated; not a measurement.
{"formula": "ZnSnSbAs", "space_group": "Cc", "property": "Raman spectrum", "method": {"name": "harmonic modes at Γ, from force constants by displacements in r²SCAN+rVV10, and Born charges and Raman tensors by perturbation theory in r²SCAN, with Placzek's formula for a powder's areas at 532 nm and 300 K, off resonance", "program": "The DFT code, with our own scripts for the modes, their symmetries and their areas", "known_error": "In our tests on 40 insulators, half of 110 measured Raman lines were met within 1.4%, and nine in ten within 7%."}, "notes": ["Strongest means of largest area. Widths aren't calculated, and a narrow line may stand taller.", "Only a few kinds of bond are examined in naming a mode's motion, so it may also stretch others.", "Stability away from Γ wasn't calculated.", "The values leave out spin–orbit coupling.", "The remaining notes are on the crystal's structure and ground state.", "The ground state's two gaps alone don't show whether spin–orbit coupling has inverted the bands.", "With spin–orbit coupling a gap in r²SCAN+rVV10 is usually too narrow, unless the bands are inverted, so it needn't be nearer the real one than the gap without."], "caution": "Some of these results are doubtful; see the notes after them.", "values": {"lines_allowed_by_symmetry": 21, "strongest_line_cm-1": null, "strongest_line_percent_of_area": null, "strongest_line_efficiency_1e-9_per_cm_per_sr": null, "total_efficiency_1e-9_per_cm_per_sr": null, "lines": [{"frequency_cm-1": 54, "symmetry": "A″", "area_percent_of_strongest": null, "kinetic_energy_and_motion": "Sb 35%, Sn 30%, Zn 23%"}, {"frequency_cm-1": 54, "symmetry": "A′", "area_percent_of_strongest": null, "kinetic_energy_and_motion": "Sb 35%, Sn 30%, Zn 24%"}, {"frequency_cm-1": 74, "symmetry": "A′", "area_percent_of_strongest": null, "kinetic_energy_and_motion": "Zn 32%, Sn 31%, As 22%"}, {"frequency_cm-1": 77, "symmetry": "A″", "area_percent_of_strongest": null, "kinetic_energy_and_motion": "Sn 30%, Zn 29%, Sb 25%"}, {"frequency_cm-1": 78, "symmetry": "A″", "area_percent_of_strongest": null, "kinetic_energy_and_motion": "Sn 32%, Sb 28%, Zn 23%"}, {"frequency_cm-1": 79, "symmetry": "A′", "area_percent_of_strongest": null, "kinetic_energy_and_motion": "Zn 28%, Sn 25%, Sb 24%"}, {"frequency_cm-1": 155, "symmetry": "A′", "area_percent_of_strongest": null, "kinetic_energy_and_motion": "Sb 49%, As 29%, Sn 19%"}, {"frequency_cm-1": 156, "symmetry": "A″", "area_percent_of_strongest": null, "kinetic_energy_and_motion": "Sb 57%, As 34%"}, {"frequency_cm-1": 158, "symmetry": "A″", "area_percent_of_strongest": null, "kinetic_energy_and_motion": "Zn 68%, Sn 31%"}, {"frequency_cm-1": 158, "symmetry": "A′", "area_percent_of_strongest": null, "kinetic_energy_and_motion": "Zn 67%, Sn 20%"}, {"frequency_cm-1": 169, "symmetry": "A″", "area_percent_of_strongest": null, "kinetic_energy_and_motion": "Sb 59%, As 21%"}, {"frequency_cm-1": 182, "symmetry": "A″", "area_percent_of_strongest": null, "kinetic_energy_and_motion": "Sn 56%, Zn 38%"}, {"frequency_cm-1": 188, "symmetry": "A′", "area_percent_of_strongest": null, "kinetic_energy_and_motion": "Sn 49%, Sb 49%"}, {"frequency_cm-1": 192, "symmetry": "A″", "area_percent_of_strongest": null, "kinetic_energy_and_motion": "Sb 46%, Zn 28%, Sn 25%"}, {"frequency_cm-1": 194, "symmetry": "A′", "area_percent_of_strongest": null, "kinetic_energy_and_motion": "Zn 53%, Sb 43%"}, {"frequency_cm-1": 211, "symmetry": "A″", "area_percent_of_strongest": null, "kinetic_energy_and_motion": "As 56%, Sn 33%"}, {"frequency_cm-1": 212, "symmetry": "A′", "area_percent_of_strongest": null, "kinetic_energy_and_motion": "As 50%, Sn 26%"}, {"frequency_cm-1": 215, "symmetry": "A″", "area_percent_of_strongest": null, "kinetic_energy_and_motion": "As 61%, Zn 34%; stretches Zn–As"}, {"frequency_cm-1": 223, "symmetry": "A′", "area_percent_of_strongest": null, "kinetic_energy_and_motion": "As 63%, Sn 36%"}, {"frequency_cm-1": 229, "symmetry": "A″", "area_percent_of_strongest": null, "kinetic_energy_and_motion": "As 61%, Zn 22%, Sn 17%; stretches Zn–As"}, {"frequency_cm-1": 237, "symmetry": "A′", "area_percent_of_strongest": null, "kinetic_energy_and_motion": "As 55%, Zn 44%; stretches Zn–As"}], "optical_modes_by_where_symmetry_allows_them": {"Raman and infrared": "10A′ + 11A″"}, "mean_electronic_permittivity": null}, "structure": {"cell": {"a": 8.575, "b": 8.574, "c": 7.418, "beta": 125.18}, "sites": [["Zn", "4a", 0, 0.1393, 0], ["Sn", "4a", 0.025, 0.3851, 0.5], ["Sb", "4a", 0.1249, 0.1114, 0.7507], ["As", "4a", 0.1498, 0.3632, 0.2494]], "relaxed_in": "r²SCAN+rVV10", "starting_structure": "a calculated one from the Open Quantum Materials Database"}, "ground_state": {"method": "r²SCAN+rVV10", "program": "dft", "energy_above_hull_meV_per_atom": 12, "magnetic_order": "none"}, "notes_on_the_results": {"notes": ["In r²SCAN+rVV10 the crystal has almost no gap, so any laser would be in resonance.", "In r²SCAN+rVV10 the least direct gap is only 0.18 eV, under our limit of 0.3 eV, below which the response to a field may not be converged.", "In r²SCAN+rVV10 the least direct gap is only 0.18 eV, under our limit of 0.7 eV, below which a response of third order depends strongly on the gap, and may not be converged. So the lines' areas, the permittivity and any longitudinal frequency are unsettled, and nothing that rests on them counts as a value.", "By the unsettled areas, the line of largest area, at 155 cm⁻¹ and of symmetry A′, has an efficiency of 68190 × 10⁻⁹ per cm and steradian, and 23% of the area of all the transverse lines. Together, they have 291125 × 10⁻⁹ per cm and steradian.", "The line at 223 cm⁻¹ is 74% as strong as the strongest, so the calculation's error could make them change places.", "In the vibration at 155 cm⁻¹, with the largest move of an atom taken as 0.1 Å, the first-order changes of length include +0.07 Å for Zn–As (2.45 to 2.46 Å long), +0.04 Å for Zn–Sb (2.63 Å long), −0.03 to −0.02 Å for Sn–As (2.63 to 2.64 Å long) and −0.10 Å for Sn–Sb (2.80 to 2.81 Å long).", "With a least direct gap of only 0.18 eV in r²SCAN+rVV10, the Raman strengths are rough, and in our test a gap of 1.2 eV gave ZnO the wrong strongest line. They grow fast as a gap narrows, so any error in the gap shows in them, and a laser of 2.33 eV that is near the real gap, or above it, gives other strengths, by resonance.", "Polar modes are given at their transverse frequencies, with only the Raman area that is scattered within about 15 cm⁻¹ of those. Their longitudinal and oblique waves scatter at other frequencies, up to 245 cm⁻¹, and are left out of the lines, the total and the shares.", "The remaining notes are on the crystal's structure and ground state.", "In r²SCAN+rVV10, a gap as narrow as this crystal's is often half the real one, or less."]}, "run_times": {"this_property": ["r²SCAN+rVV10 finite-difference Γ-point phonons with their ground state, 2 runs (8 atoms): 3.2 min (180 k-points) and 13 min (800 k-points) on 16 vCPUs (AMD EPYC).", "r²SCAN DFPT permittivity and Born charges with their ground state (8 atoms, 180 k-points, 891-point k-mesh for the density and further k-points of its own for the field's response): 3.6 min on 16 vCPUs (AMD EPYC).", "r²SCAN DFPT Raman tensors and χ⁽²⁾ with their ground state (8 atoms, 48 k-points, 384-point k-mesh for the density and further k-points of its own for the field's response): 41 min on 16 vCPUs (AMD EPYC).", "Together these used 16 vCPU-hours."]}}